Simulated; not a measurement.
{"formula": "YSc2As", "space_group": "Cmcm", "property": "relaxed structure and formation energy", "method": {"name": "r²SCAN", "program": "dft", "known_error": "On compounds other than oxides and halides in our tests, it missed measured formation enthalpies by 0.06 eV per atom and volumes by 1.6% on average. Its competing phases and elements may have used any of our builds. Put on one zero, their energies agreed within 0.13 meV per atom in nine of ten, but about one magnetic run in fifty ended in another state."}, "notes": ["A learned potential took the relaxation's first steps, and DFT finished it. No distortion of lower symmetry was looked for, except any that an order of spins or orbitals brings, so the crystal may be unstable against one.", "The hull is built from a list of measured and predicted phases of these elements, in the same method. Most of those were relaxed by a learned potential and then loosely by DFT, which in a few left the potential's cell as it was.", "In our tests the cohesive energies of 22 transition metals missed by 0.4 eV per atom on average, and a compound carries its elements' errors in proportion.", "The states at the Fermi level are averaged over about 0.1 eV.", "Our list of phases has no other structure of this formula, so none was compared.", "r²SCAN can give a metal moments that are too large, or that the real one lacks, and can choose the wrong order."], "values": {"formation_energy_eV_per_atom": -0.855, "energy_above_hull_meV_per_atom": 53, "cohesive_energy_eV_per_atom": 4.62, "band_gap_eV": 0.0, "states_at_fermi_level_per_eV_per_atom": 0.76, "unenhanced_sommerfeld_coefficient_mJ_per_K2_per_mol_of_atoms": 1.8, "density_g_per_cm3": 4.5, "volume_Å3_per_atom": 23.4, "magnetic_order": "antiferromagnetic", "kind_of_order_is_decided_in_this_method": true, "net_moment_μB_per_formula_unit": 0.0, "dimensions_of_bonding": 3, "is_polar": false, "nearest_neighbours_Å": {"Sc–As": 2.79, "Y–As": 2.99}, "neighbours": {"Y": "3 As (2 at 2.99 and 1 at 3.36 Å, the nearest two 81° apart) and 8 Sc (4 at 3.37 and 4 at 3.43 Å)", "Sc": "3 As (2 at 2.79 and 1 at 2.91 Å), 4 Sc (2 at 3.24, 1 at 3.33 and 1 at 3.36 Å) and 4 Y (2 at 3.37 and 2 at 3.43 Å)", "As": "6 Sc (4 at 2.79 and 2 at 2.91 Å) and 3 Y (2 at 2.99 and 1 at 3.36 Å)"}, "shortest_distances_of_other_pairs_Å": {"Y–Y": 3.9}, "lowest_mixture_of_other_formulas": [{"formula": "YAs", "space_group": "Fm-3m", "share_of_atoms": 0.5, "formation_energy_eV_per_atom": -1.816, "structure_is_from": "the Materials Project"}, {"formula": "Sc", "share_of_atoms": 0.5}], "energy_above_that_mixture_meV_per_atom": 53}, "structure": {"cell": {"a": 3.903, "b": 11.247, "c": 8.53}, "sites": [["Y", "4c", 0, 0.0592, 0.25], ["Sc", "8f", 0, 0.3577, 0.0533], ["As", "4c", 0, 0.7608, 0.25]], "relaxed_in": "r²SCAN", "before_relaxation": {"source": "a calculated one from the Alexandria database", "space_group": "Cmcm", "cell": {"a": 3.913, "b": 11.229, "c": 8.556}, "sites": [["Y", "4c", 0, 0.0596, 0.25], ["Sc", "8f", 0, 0.3561, 0.0532], ["As", "4c", 0, 0.7618, 0.25]]}}, "notes_on_the_results": {"notes": ["Through its 3 As, Y shares edges with 2 Sc, and corners with 6 Y (Y–As–Y 81 to 139°) and 14 Sc. Through its 3 As, Sc shares edges with 1 Y and 3 Sc, and corners with 7 Y and 9 Sc (Sc–As–Sc 89 to 135°).", "The formation energy is relative to hcp Y (ferromagnetic in r²SCAN, unlike the real metal; the moments lower that metal by about 40 meV per Y atom), hcp Sc (ferromagnetic in r²SCAN, unlike the real metal; the moments lower that metal by about 40 meV per Sc atom) and black As (not its usual form)."]}, "run_times": {"relaxation_and_ground_state": ["The learned potential PET-MAD, first guess at the structure, which DFT may not use (8 atoms): 11 s on 4 vCPUs (AMD EPYC).", "r²SCAN single point, 5 runs (8 atoms): from 8 s (240 k-points, light settings) to 68 s (240 k-points, spin-polarised, light settings) on 4 vCPUs (Intel Xeon), summing to 2.4 min.", "r²SCAN single point, 13 runs (spin-polarised): from 11 s (16 atoms, 120 k-points, light settings) to 53 s (16 atoms, 150 k-points, light settings) on 16 vCPUs (Intel Xeon), summing to 6.2 min.", "r²SCAN relaxation, 3 runs (spin-polarised): from 30 s (16 atoms, 120 k-points, 5 steps) to 51 s (8 atoms, 240 k-points, 6 steps) on 16 vCPUs (Intel Xeon), summing to 2.1 min.", "r²SCAN single point (8 atoms, 240 k-points, spin-polarised, light settings): 3.4 min on 4 vCPUs (Intel Xeon).", "r²SCAN single point with band energies (16 atoms, 216 k-points, bands at 134 k-points, spin-polarised): 58 s on 16 vCPUs (Intel Xeon).", "Together these used 2.9 vCPU-hours."]}}